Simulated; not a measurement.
{"material": "amorphous B₁O₀.₃₃N₀.₇₈ on 4H-SiC", "family": "amorphous insulators on GaN and silicon carbide", "design": {"channel": "4H-SiC", "host": "B", "guest": null, "share": 0.4, "nitrogen": 0.7}, "what": "one periodic stack of amorphous B₁O₀.₃₃N₀.₇₈ and 4H-SiC(0001), with two interfaces", "formula": "B68C120H24N60O24Si120", "method": "Quenched from the melt with the learned potential PET-MAD, and partly relaxed in r²SCAN with the channel's inner planes held. The barriers use this stack's line-up, HSE06 edges for the channel, and dielectric-dependent PBE0 edges for the vibrating glass. The channel is two mirrored halves, whose backs are capped with hydrogen and face each other across a gap.", "check_against_measurements": {"summary": "Barriers for holes were compared with 18 photoemission values from three groups, mostly of simple oxides on GaN. A change of insulator within one group's values was 0.63 eV off, against 1.03 eV for predicting no change, but among the metal oxides alone it was hardly better than predicting no change. Barriers for electrons failed the same check (1.6 eV off, no better than no change), and oxynitrides, the interface's own dipole and the other properties are unchecked.", "properties": {"barrier for holes": {"bar": "missed, with an error in a change of 0.63 eV, where 0.5 was allowed and predicting no change gives 1.03", "least_change_taken_as_resolved": "0.65 eV"}}, "failed": {"barrier for electrons": "an error in a change of 1.63 eV, against a bar of 0.50 and 1.60 for predicting no change"}}, "known_limit": "Against 12 measured cases on GaN and SiC, ten of this method's conduction edges were within about 0.8 eV, as often high as low. MgO's was about 3 eV too low, and that of an oxide of Al and Ti 1.5 eV too high. So a change in the barrier for electrons between insulators was no better than predicting none.", "caveats": ["By our own rule, a cell is partly crystallised if its cations' strongest Bragg peak is over half a perfect crystal's. Glassy ones have 0.15 to 0.4 of it, and some lie between.", "The hybrid's gaps of these glasses can miss those of real films by about 2 eV either way. Silica's is 9.9 eV against a measured 8.9 (Afanas'ev and Stesmans, 2000), and MgO's barriers on GaN are 2.3 eV for holes and 0.1 for electrons, against a measured 1.2 and 2.8 (Supardan and colleagues, 2019)."], "quench_ps": 13.8, "partly_crystallised": false, "strongest_bragg_peak_of_the_cations": 0.151, "barriers_ev": {"electrons": 2.814, "holes": 0.217}, "r2scan_gap_at_one_k_point_ev": 0.085, "largest_force_left_ev_angstrom": 0.076, "structure_from_learned_potential": {"lattice_angstrom": [[9.228, 5.328, 0.0], [-9.228, 5.328, 0.0], [0.0, 0.0, 45.067]], "sites_fractional": [["Si", 0.9946, 0.5037, 0.6012], ["Si", 0.1451, 0.8293, 0.6137], ["Si", 0.9877, 0.0, 0.6065], ["Si", 0.1569, 0.3316, 0.606], ["Si", 0.3302, 0.6702, 0.6096], ["Si", 0.32, 0.1736, 0.6092], ["Si", 0.5067, 0.5033, 0.6103], ["Si", 0.6658, 0.8418, 0.6066], ["Si", 0.493, 0.9978, 0.6086], ["Si", 0.648, 0.3206, 0.6094], ["Si", 0.8258, 0.6716, 0.6104], ["Si", 0.8311, 0.172, 0.607], ["C", 0.1624, 0.6704, 0.5954], ["C", 0.3222, 0.0004, 0.5982], ["C", 0.1564, 0.1648, 0.5928], ["C", 0.3322, 0.501, 0.5969], ["C", 0.4945, 0.8338, 0.5941], ["C", 0.492, 0.3332, 0.5942], ["C", 0.6628, 0.6712, 0.5946], ["C", 0.8282, 0.0064, 0.5921], ["C", 0.661, 0.1649, 0.5946], ["C", 0.8223, 0.4975, 0.5975], ["C", 0.9897, 0.8332, 0.5943], ["C", 0.9948, 0.3375, 0.5926], ["Si", 0.167, 0.6685, 0.5523], ["Si", 0.3303, 1.0, 0.5539], ["Si", 0.1654, 0.1657, 0.5516], ["Si", 0.3345, 0.5007, 0.5533], ["Si", 0.4992, 0.8334, 0.5522], ["Si", 0.4981, 0.333, 0.5525], ["Si", 0.6662, 0.6676, 0.5525], ["Si", 0.8325, 0.0009, 0.5512], ["Si", 0.6651, 0.1658, 0.5523], ["Si", 0.8307, 0.4996, 0.5524], ["Si", 0.9986, 0.8335, 0.5527], ["Si", 0.9994, 0.3336, 0.5508], ["C", 0.1667, 0.5, 0.5384], ["C", 0.3333, 0.8333, 0.5384], ["C", 0.1667, 1.0, 0.5384], ["C", 0.3333, 0.3333, 0.5384], ["C", 0.5, 0.6667, 0.5384], ["C", 0.5, 0.1667, 0.5384], ["C", 0.6667, 0.5, 0.5384], ["C", 0.8333, 0.8333, 0.5384], ["C", 0.6667, 1.0, 0.5384], ["C", 0.8333, 0.3333, 0.5384], ["C", 0.0, 0.6667, 0.5384], ["C", 0.0, 0.1667, 0.5384], ["Si", 0.1667, 0.5, 0.4963], ["Si", 0.3333, 0.8333, 0.4963], ["Si", 0.1667, 1.0, 0.4963], ["Si", 0.3333, 0.3333, 0.4963], ["Si", 0.5, 0.6667, 0.4963], ["Si", 0.5, 0.1667, 0.4963], ["Si", 0.6667, 0.5, 0.4963], ["Si", 0.8333, 0.8333, 0.4963], ["Si", 0.6667, 1.0, 0.4963], ["Si", 0.8333, 0.3333, 0.4963], ["Si", 0.0, 0.6667, 0.4963], ["Si", 0.0, 0.1667, 0.4963], ["C", 0.1667, 0.6667, 0.4823], ["C", 0.3333, 0.0, 0.4823], ["C", 0.1667, 0.1667, 0.4823], ["C", 0.3333, 0.5, 0.4823], ["C", 0.5, 0.8333, 0.4823], ["C", 0.5, 0.3333, 0.4823], ["C", 0.6667, 0.6667, 0.4823], ["C", 0.8333, 0.0, 0.4823], ["C", 0.6667, 0.1667, 0.4823], ["C", 0.8333, 0.5, 0.4823], ["C", 0.0, 0.8333, 0.4823], ["C", 0.0, 0.3333, 0.4823], ["Si", 0.1667, 0.6667, 0.4405], ["Si", 0.3333, 0.0, 0.4405], ["Si", 0.1667, 0.1667, 0.4405], ["Si", 0.3333, 0.5, 0.4405], ["Si", 0.5, 0.8333, 0.4405], ["Si", 0.5, 0.3333, 0.4405], ["Si", 0.6667, 0.6667, 0.4405], ["Si", 0.8333, 0.0, 0.4405], ["Si", 0.6667, 0.1667, 0.4405], ["Si", 0.8333, 0.5, 0.4405], ["Si", 0.0, 0.8333, 0.4405], ["Si", 0.0, 0.3333, 0.4405], ["C", 1.0, 0.5, 0.4266], ["C", 0.1667, 0.8333, 0.4266], ["C", 0.0, 0.0, 0.4266], ["C", 0.1667, 0.3333, 0.4266], ["C", 0.3333, 0.6667, 0.4266], ["C", 0.3333, 0.1667, 0.4266], ["C", 0.5, 0.5, 0.4266], ["C", 0.6667, 0.8333, 0.4266], ["C", 0.5, 1.0, 0.4266], ["C", 0.6667, 0.3333, 0.4266], ["C", 0.8333, 0.6667, 0.4266], ["C", 0.8333, 0.1667, 0.4266], ["Si", 1.0, 0.5, 0.3846], ["Si", 0.1667, 0.8333, 0.3846], ["Si", 0.0, 0.0, 0.3846], ["Si", 0.1667, 0.3333, 0.3846], ["Si", 0.3333, 0.6667, 0.3846], ["Si", 0.3333, 0.1667, 0.3846], ["Si", 0.5, 0.5, 0.3846], ["Si", 0.6667, 0.8333, 0.3846], ["Si", 0.5, 1.0, 0.3846], ["Si", 0.6667, 0.3333, 0.3846], ["Si", 0.8333, 0.6667, 0.3846], ["Si", 0.8333, 0.1667, 0.3846], ["C", 0.1667, 0.6667, 0.3706], ["C", 0.3333, 0.0, 0.3706], ["C", 0.1667, 0.1667, 0.3706], ["C", 0.3333, 0.5, 0.3706], ["C", 0.5, 0.8333, 0.3706], ["C", 0.5, 0.3333, 0.3706], ["C", 0.6667, 0.6667, 0.3706], ["C", 0.8333, 0.0, 0.3706], ["C", 0.6667, 0.1667, 0.3706], ["C", 0.8333, 0.5, 0.3706], ["C", 0.0, 0.8333, 0.3706], ["C", 0.0, 0.3333, 0.3706], ["H", 0.1667, 0.6667, 0.3469], ["H", 0.3333, 0.0, 0.3469], ["H", 0.1667, 0.1667, 0.3469], ["H", 0.3333, 0.5, 0.3469], ["H", 0.5, 0.8333, 0.3469], ["H", 0.5, 0.3333, 0.3469], ["H", 0.6667, 0.6667, 0.3469], ["H", 0.8333, 0.0, 0.3469], ["H", 0.6667, 0.1667, 0.3469], ["H", 0.8333, 0.5, 0.3469], ["H", 0.0, 0.8333, 0.3469], ["H", 0.0, 0.3333, 0.3469], ["Si", 0.0034, 0.5124, 0.9985], ["Si", 0.1756, 0.8324, 0.0007], ["Si", 0.0046, 0.0081, 0.9985], ["Si", 0.1699, 0.3358, 0.0022], ["Si", 0.3209, 0.6535, 0.9996], ["Si", 0.3382, 0.1601, 0.9986], ["Si", 0.4979, 0.497, 0.0017], ["Si", 0.6732, 0.8364, 0.9997], ["Si", 0.4991, 0.9978, 0.008], ["Si", 0.6683, 0.3304, 0.0011], ["Si", 0.8363, 0.6657, 0.0056], ["Si", 0.8257, 0.1619, 0.9996], ["C", 0.1668, 0.6668, 0.0159], ["C", 0.3334, 0.9997, 0.0161], ["C", 0.1726, 0.1672, 0.0135], ["C", 0.3353, 0.5002, 0.0156], ["C", 0.498, 0.8277, 0.0116], ["C", 0.5004, 0.3306, 0.013], ["C", 0.668, 0.6669, 0.0131], ["C", 0.8362, 0.0021, 0.0142], ["C", 0.6654, 0.1655, 0.0162], ["C", 0.8329, 0.4985, 0.0146], ["C", 0.0039, 0.8365, 0.0114], ["C", 0.9965, 0.335, 0.0119], ["Si", 0.1665, 0.666, 0.0565], ["Si", 0.333, 0.0004, 0.0574], ["Si", 0.168, 0.1668, 0.0557], ["Si", 0.333, 0.4999, 0.0567], ["Si", 0.4993, 0.8318, 0.0561], ["Si", 0.499, 0.3321, 0.0558], ["Si", 0.667, 0.6671, 0.0564], ["Si", 0.8347, 0.0013, 0.0559], ["Si", 0.6668, 0.1668, 0.0575], ["Si", 0.8337, 0.4997, 0.0567], ["Si", 0.0009, 0.8343, 0.0558], ["Si", 0.9991, 0.3339, 0.055], ["C", 0.1667, 0.5, 0.0697], ["C", 0.3333, 0.8333, 0.0697], ["C", 0.1667, 1.0, 0.0697], ["C", 0.3333, 0.3333, 0.0697], ["C", 0.5, 0.6667, 0.0697], ["C", 0.5, 0.1667, 0.0697], ["C", 0.6667, 0.5, 0.0697], ["C", 0.8333, 0.8333, 0.0697], ["C", 0.6667, 1.0, 0.0697], ["C", 0.8333, 0.3333, 0.0697], ["C", 0.0, 0.6667, 0.0697], ["C", 0.0, 0.1667, 0.0697], ["Si", 0.1667, 0.5, 0.1117], ["Si", 0.3333, 0.8333, 0.1117], ["Si", 0.1667, 1.0, 0.1117], ["Si", 0.3333, 0.3333, 0.1117], ["Si", 0.5, 0.6667, 0.1117], ["Si", 0.5, 0.1667, 0.1117], ["Si", 0.6667, 0.5, 0.1117], ["Si", 0.8333, 0.8333, 0.1117], ["Si", 0.6667, 1.0, 0.1117], ["Si", 0.8333, 0.3333, 0.1117], ["Si", 0.0, 0.6667, 0.1117], ["Si", 0.0, 0.1667, 0.1117], ["C", 0.1667, 0.6667, 0.1257], ["C", 0.3333, 0.0, 0.1257], ["C", 0.1667, 0.1667, 0.1257], ["C", 0.3333, 0.5, 0.1257], ["C", 0.5, 0.8333, 0.1257], ["C", 0.5, 0.3333, 0.1257], ["C", 0.6667, 0.6667, 0.1257], ["C", 0.8333, 0.0, 0.1257], ["C", 0.6667, 0.1667, 0.1257], ["C", 0.8333, 0.5, 0.1257], ["C", 0.0, 0.8333, 0.1257], ["C", 0.0, 0.3333, 0.1257], ["Si", 0.1667, 0.6667, 0.1676], ["Si", 0.3333, 0.0, 0.1676], ["Si", 0.1667, 0.1667, 0.1676], ["Si", 0.3333, 0.5, 0.1676], ["Si", 0.5, 0.8333, 0.1676], ["Si", 0.5, 0.3333, 0.1676], ["Si", 0.6667, 0.6667, 0.1676], ["Si", 0.8333, 0.0, 0.1676], ["Si", 0.6667, 0.1667, 0.1676], ["Si", 0.8333, 0.5, 0.1676], ["Si", 0.0, 0.8333, 0.1676], ["Si", 0.0, 0.3333, 0.1676], ["C", 1.0, 0.5, 0.1815], ["C", 0.1667, 0.8333, 0.1815], ["C", 0.0, 0.0, 0.1815], ["C", 0.1667, 0.3333, 0.1815], ["C", 0.3333, 0.6667, 0.1815], ["C", 0.3333, 0.1667, 0.1815], ["C", 0.5, 0.5, 0.1815], ["C", 0.6667, 0.8333, 0.1815], ["C", 0.5, 1.0, 0.1815], ["C", 0.6667, 0.3333, 0.1815], ["C", 0.8333, 0.6667, 0.1815], ["C", 0.8333, 0.1667, 0.1815], ["Si", 1.0, 0.5, 0.2235], ["Si", 0.1667, 0.8333, 0.2235], ["Si", 0.0, 0.0, 0.2235], ["Si", 0.1667, 0.3333, 0.2235], ["Si", 0.3333, 0.6667, 0.2235], ["Si", 0.3333, 0.1667, 0.2235], ["Si", 0.5, 0.5, 0.2235], ["Si", 0.6667, 0.8333, 0.2235], ["Si", 0.5, 1.0, 0.2235], ["Si", 0.6667, 0.3333, 0.2235], ["Si", 0.8333, 0.6667, 0.2235], ["Si", 0.8333, 0.1667, 0.2235], ["C", 0.1667, 0.6667, 0.2375], ["C", 0.3333, 0.0, 0.2375], ["C", 0.1667, 0.1667, 0.2375], ["C", 0.3333, 0.5, 0.2375], ["C", 0.5, 0.8333, 0.2375], ["C", 0.5, 0.3333, 0.2375], ["C", 0.6667, 0.6667, 0.2375], ["C", 0.8333, 0.0, 0.2375], ["C", 0.6667, 0.1667, 0.2375], ["C", 0.8333, 0.5, 0.2375], ["C", 0.0, 0.8333, 0.2375], ["C", 0.0, 0.3333, 0.2375], ["H", 0.1667, 0.6667, 0.2612], ["H", 0.3333, 0.0, 0.2612], ["H", 0.1667, 0.1667, 0.2612], ["H", 0.3333, 0.5, 0.2612], ["H", 0.5, 0.8333, 0.2612], ["H", 0.5, 0.3333, 0.2612], ["H", 0.6667, 0.6667, 0.2612], ["H", 0.8333, 0.0, 0.2612], ["H", 0.6667, 0.1667, 0.2612], ["H", 0.8333, 0.5, 0.2612], ["H", 0.0, 0.8333, 0.2612], ["H", 0.0, 0.3333, 0.2612], ["B", 0.2104, 0.472, 0.9481], ["B", 0.81, 0.5019, 0.8187], ["N", 0.1757, 0.4072, 0.7339], ["N", 0.3397, 0.5054, 0.7766], ["N", 0.6845, 0.6464, 0.9336], ["N", 0.5517, 0.2483, 0.7879], ["N", 0.4434, 0.5073, 0.724], ["B", 0.3296, 0.9704, 0.9496], ["B", 0.6767, 0.6245, 0.6641], ["B", 0.289, 0.6614, 0.6766], ["N", 0.6513, 0.1921, 0.9177], ["O", 0.7273, 0.9024, 0.8708], ["B", 0.4751, 0.5589, 0.7936], ["N", 0.1768, 0.3415, 0.9641], ["N", 0.347, 0.7076, 0.6466], ["B", 0.428, 0.7244, 0.8654], ["B", 0.7105, 0.994, 0.9487], ["N", 0.9753, 0.461, 0.7313], ["O", 0.7235, 0.1582, 0.7833], ["B", 0.0664, 0.42, 0.7495], ["B", 0.0658, 0.8352, 0.7121], ["B", 0.4028, 0.3964, 0.7008], ["N", 0.4822, 0.3255, 0.8574], ["O", 0.5169, 0.7903, 0.8417], ["O", 0.4838, 0.4927, 0.9659], ["B", 0.6636, 0.078, 0.8081], ["B", 0.5257, 0.362, 0.888], ["O", 0.9265, 0.099, 0.7345], ["N", 0.597, 0.2772, 0.6468], ["O", 0.8802, 0.6055, 0.9228], ["N", 0.4576, 0.495, 0.8233], ["B", 0.0861, 0.1649, 0.8557], ["B", 0.9628, 0.7672, 0.663], ["B", 0.9353, 0.2864, 0.8587], ["N", 0.655, 0.9692, 0.9179], ["N", 0.4986, 0.3405, 0.691], ["N", 0.0657, 0.4142, 0.7821], ["O", 0.5561, 0.083, 0.8237], ["B", 0.0833, 0.5809, 0.7097], ["N", 0.2439, 0.171, 0.764], ["B", 0.3213, 0.4739, 0.7445], ["N", 0.1111, 0.7262, 0.7164], ["B", 0.4367, 0.8127, 0.722], ["N", 0.5026, 0.9953, 0.6474], ["N", 0.1991, 0.6984, 0.9183], ["B", 0.2091, 0.4617, 0.7938], ["B", 0.282, 0.1019, 0.7416], ["N", 0.0446, 0.2611, 0.8717], ["N", 0.8169, 0.6824, 0.6491], ["N", 0.8286, 0.4037, 0.8016], ["O", 0.9565, 0.9994, 0.6428], ["O", 0.8241, 0.2873, 0.874], ["N", 0.1644, 0.54, 0.6909], ["B", 0.9427, 0.3641, 0.8028], ["B", 0.0884, 0.2927, 0.9017], ["N", 0.7324, 0.0062, 0.8225], ["O", 0.4816, 0.8273, 0.7835], ["B", 0.4854, 0.1489, 0.8113], ["B", 0.5478, 0.4411, 0.8348], ["O", 0.4335, 0.5563, 0.9198], ["N", 0.0166, 0.5781, 0.963], ["N", 0.0952, 0.8029, 0.6494], ["B", 0.9188, 0.1057, 0.7036], ["B", 0.3304, 0.5205, 0.8991], ["N", 0.1768, 0.453, 0.9134], ["N", 0.4369, 0.1818, 0.7352], ["N", 0.4091, 0.955, 0.9246], ["O", 0.666, 0.4801, 0.8931], ["B", 0.1174, 0.1308, 0.7735], ["B", 0.8329, 0.4023, 0.7368], ["O", 0.2989, 0.8927, 0.7942], ["B", 0.1053, 0.2027, 0.9509], ["N", 0.3588, 0.1188, 0.9606], ["O", 0.1093, 0.887, 0.8244], ["B", 0.8833, 0.1144, 0.8264], ["B", 0.2336, 0.2828, 0.6586], ["B", 0.8951, 0.0032, 0.7562], ["N", 0.8483, 0.9091, 0.9182], ["B", 0.5389, 0.7621, 0.765], ["O", 0.2241, 0.4807, 0.8244], ["N", 0.9295, 0.2676, 0.8267], ["N", 0.3443, 0.1026, 0.8253], ["N", 0.7041, 0.3364, 0.7492], ["B", 0.6568, 0.8986, 0.845], ["B", 0.7427, 0.2522, 0.9461], ["O", 0.6856, 0.3214, 0.966], ["N", 0.828, 0.967, 0.6893], ["N", 0.603, 0.6848, 0.7826], ["O", 0.8571, 0.1939, 0.6437], ["B", 0.1496, 0.382, 0.7001], ["O", 0.6924, 0.872, 0.6429], ["B", 0.7446, 0.5756, 0.9148], ["B", 0.7575, 0.772, 0.7832], ["N", 0.5535, 0.5011, 0.6479], ["N", 0.7659, 0.1326, 0.9629], ["B", 0.5498, 0.1347, 0.6612], ["B", 0.4045, 0.2116, 0.936], ["N", 0.6708, 0.6879, 0.6934], ["N", 0.3655, 0.5684, 0.8693], ["B", 0.5539, 0.6531, 0.7154], ["B", 0.3331, 0.8183, 0.9085], ["B", 0.9901, 0.2511, 0.6585], ["B", 0.2335, 0.8498, 0.7294], ["O", 0.5321, 0.1297, 0.6914], ["B", 0.7456, 0.7976, 0.9389], ["N", 0.997, 0.2473, 0.6905], ["B", 0.9203, 0.5163, 0.9373], ["O", 0.6852, 0.5015, 0.8246], ["N", 0.0757, 0.5646, 0.8726], ["O", 0.302, 0.2152, 0.6449], ["N", 0.2292, 0.8398, 0.9647], ["N", 0.6965, 0.8592, 0.9622], ["N", 0.3598, 0.8558, 0.7428], ["N", 0.8722, 0.8126, 0.8067], ["N", 0.0292, 0.0519, 0.9615], ["O", 0.8034, 0.8581, 0.7572], ["N", 0.8739, 0.3711, 0.9282], ["B", 0.8167, 0.8253, 0.6955], ["B", 0.5469, 0.2569, 0.7559], ["B", 0.0188, 0.6053, 0.8525], ["B", 0.8245, 0.9525, 0.6566], ["N", 0.9468, 0.8108, 0.6943], ["B", 0.1775, 0.6862, 0.9516], ["B", 0.2494, 0.9589, 0.8137], ["N", 0.1257, 0.3039, 0.6431], ["B", 0.1401, 0.5716, 0.8996], ["N", 0.3979, 0.7975, 0.6913], ["B", 0.9711, 0.0283, 0.9303], ["B", 0.4904, 0.2171, 0.7049], ["B", 0.9519, 0.9724, 0.81], ["B", 0.3415, 0.1974, 0.8478], ["B", 0.345, 0.5042, 0.8391], ["B", 0.5305, 0.5605, 0.9396], ["N", 0.0645, 0.1797, 0.9207], ["B", 0.4333, 0.8524, 0.6612], ["B", 0.7855, 0.2884, 0.903], ["N", 0.1877, 0.9571, 0.7293], ["O", 0.4059, 0.8112, 0.8839], ["N", 0.9802, 0.061, 0.8364], ["B", 0.5646, 0.0394, 0.9165], ["N", 0.4386, 0.2903, 0.913], ["N", 0.2649, 0.3449, 0.6877], ["N", 0.9417, 0.6325, 0.8316], ["B", 0.38, 0.8627, 0.7738], ["B", 0.546, 0.3687, 0.6607], ["N", 0.9785, 0.0647, 0.7837], ["B", 0.7409, 0.9317, 0.9], ["O", 0.2195, 0.1822, 0.8615], ["B", 0.7085, 0.2878, 0.7827], ["B", 0.9714, 0.7713, 0.8198], ["N", 0.2646, 0.6088, 0.9634], ["N", 0.5315, 0.7628, 0.7337]]}, "structure_after_r2scan": {"lattice_angstrom": [[9.228, 5.328, 0.0], [-9.228, 5.328, 0.0], [0.0, 0.0, 45.067]], "sites_fractional": [["Si", 0.999, 0.5036, 0.6017], ["Si", 0.1502, 0.8259, 0.6125], ["Si", 0.9921, 0.9993, 0.6061], ["Si", 0.1619, 0.3311, 0.6059], ["Si", 0.3349, 0.6694, 0.6091], ["Si", 0.3243, 0.1724, 0.6087], ["Si", 0.5114, 0.5015, 0.6103], ["Si", 0.6702, 0.841, 0.6069], ["Si", 0.4966, 0.9967, 0.6087], ["Si", 0.6519, 0.3192, 0.6092], ["Si", 0.8308, 0.6702, 0.61], ["Si", 0.8353, 0.1709, 0.6072], ["C", 0.1667, 0.6691, 0.5945], ["C", 0.3263, 0.9996, 0.5977], ["C", 0.16, 0.1641, 0.5924], ["C", 0.3362, 0.5001, 0.5964], ["C", 0.4993, 0.8338, 0.5938], ["C", 0.4958, 0.332, 0.5937], ["C", 0.6668, 0.6707, 0.5945], ["C", 0.8318, 0.0056, 0.592], ["C", 0.6649, 0.1637, 0.5944], ["C", 0.8257, 0.4962, 0.5969], ["C", 0.9944, 0.8331, 0.5939], ["C", 0.9985, 0.3373, 0.5926], ["Si", 0.1674, 0.6676, 0.5521], ["Si", 0.3311, 0.9998, 0.554], ["Si", 0.1659, 0.1655, 0.5516], ["Si", 0.3353, 0.5004, 0.5533], ["Si", 0.5002, 0.8334, 0.5524], ["Si", 0.4987, 0.3328, 0.5524], ["Si", 0.6666, 0.6677, 0.5527], ["Si", 0.8327, 0.0008, 0.5514], ["Si", 0.6659, 0.1655, 0.5525], ["Si", 0.8314, 0.4992, 0.5525], ["Si", 0.9991, 0.8336, 0.5526], ["Si", 0.9999, 0.3337, 0.551], ["C", 0.1667, 0.5, 0.5384], ["C", 0.3333, 0.8333, 0.5384], ["C", 0.1667, 1.0, 0.5384], ["C", 0.3333, 0.3333, 0.5384], ["C", 0.5, 0.6667, 0.5384], ["C", 0.5, 0.1667, 0.5384], ["C", 0.6667, 0.5, 0.5384], ["C", 0.8333, 0.8333, 0.5384], ["C", 0.6667, 1.0, 0.5384], ["C", 0.8333, 0.3333, 0.5384], ["C", 0.0, 0.6667, 0.5384], ["C", 0.0, 0.1667, 0.5384], ["Si", 0.1667, 0.5, 0.4963], ["Si", 0.3333, 0.8333, 0.4963], ["Si", 0.1667, 1.0, 0.4963], ["Si", 0.3333, 0.3333, 0.4963], ["Si", 0.5, 0.6667, 0.4963], ["Si", 0.5, 0.1667, 0.4963], ["Si", 0.6667, 0.5, 0.4963], ["Si", 0.8333, 0.8333, 0.4963], ["Si", 0.6667, 1.0, 0.4963], ["Si", 0.8333, 0.3333, 0.4963], ["Si", 0.0, 0.6667, 0.4963], ["Si", 0.0, 0.1667, 0.4963], ["C", 0.1667, 0.6667, 0.4823], ["C", 0.3333, 0.0, 0.4823], ["C", 0.1667, 0.1667, 0.4823], ["C", 0.3333, 0.5, 0.4823], ["C", 0.5, 0.8333, 0.4823], ["C", 0.5, 0.3333, 0.4823], ["C", 0.6667, 0.6667, 0.4823], ["C", 0.8333, 0.0, 0.4823], ["C", 0.6667, 0.1667, 0.4823], ["C", 0.8333, 0.5, 0.4823], ["C", 0.0, 0.8333, 0.4823], ["C", 0.0, 0.3333, 0.4823], ["Si", 0.1667, 0.6667, 0.4405], ["Si", 0.3333, 0.0, 0.4405], ["Si", 0.1667, 0.1667, 0.4405], ["Si", 0.3333, 0.5, 0.4405], ["Si", 0.5, 0.8333, 0.4405], ["Si", 0.5, 0.3333, 0.4405], ["Si", 0.6667, 0.6667, 0.4405], ["Si", 0.8333, 0.0, 0.4405], ["Si", 0.6667, 0.1667, 0.4405], ["Si", 0.8333, 0.5, 0.4405], ["Si", 0.0, 0.8333, 0.4405], ["Si", 0.0, 0.3333, 0.4405], ["C", 1.0, 0.5, 0.4266], ["C", 0.1667, 0.8333, 0.4266], ["C", 0.0, 0.0, 0.4266], ["C", 0.1667, 0.3333, 0.4266], ["C", 0.3333, 0.6667, 0.4266], ["C", 0.3333, 0.1667, 0.4266], ["C", 0.5, 0.5, 0.4266], ["C", 0.6667, 0.8333, 0.4266], ["C", 0.5, 1.0, 0.4266], ["C", 0.6667, 0.3333, 0.4266], ["C", 0.8333, 0.6667, 0.4266], ["C", 0.8333, 0.1667, 0.4266], ["Si", 1.0, 0.5, 0.3846], ["Si", 0.1667, 0.8333, 0.3846], ["Si", 0.0, 0.0, 0.3846], ["Si", 0.1667, 0.3333, 0.3846], ["Si", 0.3333, 0.6667, 0.3846], ["Si", 0.3333, 0.1667, 0.3846], ["Si", 0.5, 0.5, 0.3846], ["Si", 0.6667, 0.8333, 0.3846], ["Si", 0.5, 1.0, 0.3846], ["Si", 0.6667, 0.3333, 0.3846], ["Si", 0.8333, 0.6667, 0.3846], ["Si", 0.8333, 0.1667, 0.3846], ["C", 0.1667, 0.6667, 0.3706], ["C", 0.3333, 0.0, 0.3706], ["C", 0.1667, 0.1667, 0.3706], ["C", 0.3333, 0.5, 0.3706], ["C", 0.5, 0.8333, 0.3706], ["C", 0.5, 0.3333, 0.3706], ["C", 0.6667, 0.6667, 0.3706], ["C", 0.8333, 0.0, 0.3706], ["C", 0.6667, 0.1667, 0.3706], ["C", 0.8333, 0.5, 0.3706], ["C", 0.0, 0.8333, 0.3706], ["C", 0.0, 0.3333, 0.3706], ["H", 0.1667, 0.6667, 0.3469], ["H", 0.3333, 0.0, 0.3469], ["H", 0.1667, 0.1667, 0.3469], ["H", 0.3333, 0.5, 0.3469], ["H", 0.5, 0.8333, 0.3469], ["H", 0.5, 0.3333, 0.3469], ["H", 0.6667, 0.6667, 0.3469], ["H", 0.8333, 0.0, 0.3469], ["H", 0.6667, 0.1667, 0.3469], ["H", 0.8333, 0.5, 0.3469], ["H", 0.0, 0.8333, 0.3469], ["H", 0.0, 0.3333, 0.3469], ["Si", 0.0069, 0.5118, 0.9975], ["Si", 0.1779, 0.8308, 0.9993], ["Si", 0.0066, 0.007, 0.9984], ["Si", 0.1716, 0.334, 0.0015], ["Si", 0.3242, 0.652, 0.999], ["Si", 0.3411, 0.1586, 0.9978], ["Si", 0.4999, 0.4961, 0.0011], ["Si", 0.6754, 0.8353, 0.9992], ["Si", 0.5012, 0.9977, 0.0055], ["Si", 0.6724, 0.3298, 0.9997], ["Si", 0.8372, 0.6645, 0.0041], ["Si", 0.8272, 0.1605, 0.9989], ["C", 0.1696, 0.6662, 0.0154], ["C", 0.3347, 0.998, 0.0156], ["C", 0.1747, 0.1662, 0.0135], ["C", 0.3371, 0.4981, 0.0156], ["C", 0.5003, 0.8267, 0.0115], ["C", 0.5038, 0.33, 0.0124], ["C", 0.6695, 0.6656, 0.0133], ["C", 0.8377, 0.0012, 0.0142], ["C", 0.6674, 0.1651, 0.0157], ["C", 0.8355, 0.4984, 0.0139], ["C", 0.0056, 0.8352, 0.0111], ["C", 0.9988, 0.334, 0.0116], ["Si", 0.167, 0.6661, 0.056], ["Si", 0.3333, 0.9999, 0.0567], ["Si", 0.1686, 0.1667, 0.0554], ["Si", 0.3333, 0.4996, 0.0564], ["Si", 0.4995, 0.8321, 0.0555], ["Si", 0.4996, 0.3317, 0.0552], ["Si", 0.6673, 0.6668, 0.0561], ["Si", 0.8348, 0.0012, 0.0556], ["Si", 0.6665, 0.1665, 0.0568], ["Si", 0.8337, 0.4996, 0.0561], ["Si", 0.001, 0.8337, 0.0554], ["Si", 0.9993, 0.3336, 0.0546], ["C", 0.1667, 0.5, 0.0697], ["C", 0.3333, 0.8333, 0.0697], ["C", 0.1667, 1.0, 0.0697], ["C", 0.3333, 0.3333, 0.0697], ["C", 0.5, 0.6667, 0.0697], ["C", 0.5, 0.1667, 0.0697], ["C", 0.6667, 0.5, 0.0697], ["C", 0.8333, 0.8333, 0.0697], ["C", 0.6667, 1.0, 0.0697], ["C", 0.8333, 0.3333, 0.0697], ["C", 0.0, 0.6667, 0.0697], ["C", 0.0, 0.1667, 0.0697], ["Si", 0.1667, 0.5, 0.1117], ["Si", 0.3333, 0.8333, 0.1117], ["Si", 0.1667, 1.0, 0.1117], ["Si", 0.3333, 0.3333, 0.1117], ["Si", 0.5, 0.6667, 0.1117], ["Si", 0.5, 0.1667, 0.1117], ["Si", 0.6667, 0.5, 0.1117], ["Si", 0.8333, 0.8333, 0.1117], ["Si", 0.6667, 1.0, 0.1117], ["Si", 0.8333, 0.3333, 0.1117], ["Si", 0.0, 0.6667, 0.1117], ["Si", 0.0, 0.1667, 0.1117], ["C", 0.1667, 0.6667, 0.1257], ["C", 0.3333, 0.0, 0.1257], ["C", 0.1667, 0.1667, 0.1257], ["C", 0.3333, 0.5, 0.1257], ["C", 0.5, 0.8333, 0.1257], ["C", 0.5, 0.3333, 0.1257], ["C", 0.6667, 0.6667, 0.1257], ["C", 0.8333, 0.0, 0.1257], ["C", 0.6667, 0.1667, 0.1257], ["C", 0.8333, 0.5, 0.1257], ["C", 0.0, 0.8333, 0.1257], ["C", 0.0, 0.3333, 0.1257], ["Si", 0.1667, 0.6667, 0.1676], ["Si", 0.3333, 0.0, 0.1676], ["Si", 0.1667, 0.1667, 0.1676], ["Si", 0.3333, 0.5, 0.1676], ["Si", 0.5, 0.8333, 0.1676], ["Si", 0.5, 0.3333, 0.1676], ["Si", 0.6667, 0.6667, 0.1676], ["Si", 0.8333, 0.0, 0.1676], ["Si", 0.6667, 0.1667, 0.1676], ["Si", 0.8333, 0.5, 0.1676], ["Si", 0.0, 0.8333, 0.1676], ["Si", 0.0, 0.3333, 0.1676], ["C", 1.0, 0.5, 0.1815], ["C", 0.1667, 0.8333, 0.1815], ["C", 0.0, 0.0, 0.1815], ["C", 0.1667, 0.3333, 0.1815], ["C", 0.3333, 0.6667, 0.1815], ["C", 0.3333, 0.1667, 0.1815], ["C", 0.5, 0.5, 0.1815], ["C", 0.6667, 0.8333, 0.1815], ["C", 0.5, 1.0, 0.1815], ["C", 0.6667, 0.3333, 0.1815], ["C", 0.8333, 0.6667, 0.1815], ["C", 0.8333, 0.1667, 0.1815], ["Si", 1.0, 0.5, 0.2235], ["Si", 0.1667, 0.8333, 0.2235], ["Si", 0.0, 0.0, 0.2235], ["Si", 0.1667, 0.3333, 0.2235], ["Si", 0.3333, 0.6667, 0.2235], ["Si", 0.3333, 0.1667, 0.2235], ["Si", 0.5, 0.5, 0.2235], ["Si", 0.6667, 0.8333, 0.2235], ["Si", 0.5, 1.0, 0.2235], ["Si", 0.6667, 0.3333, 0.2235], ["Si", 0.8333, 0.6667, 0.2235], ["Si", 0.8333, 0.1667, 0.2235], ["C", 0.1667, 0.6667, 0.2375], ["C", 0.3333, 0.0, 0.2375], ["C", 0.1667, 0.1667, 0.2375], ["C", 0.3333, 0.5, 0.2375], ["C", 0.5, 0.8333, 0.2375], ["C", 0.5, 0.3333, 0.2375], ["C", 0.6667, 0.6667, 0.2375], ["C", 0.8333, 0.0, 0.2375], ["C", 0.6667, 0.1667, 0.2375], ["C", 0.8333, 0.5, 0.2375], ["C", 0.0, 0.8333, 0.2375], ["C", 0.0, 0.3333, 0.2375], ["H", 0.1667, 0.6667, 0.2612], ["H", 0.3333, 0.0, 0.2612], ["H", 0.1667, 0.1667, 0.2612], ["H", 0.3333, 0.5, 0.2612], ["H", 0.5, 0.8333, 0.2612], ["H", 0.5, 0.3333, 0.2612], ["H", 0.6667, 0.6667, 0.2612], ["H", 0.8333, 0.0, 0.2612], ["H", 0.6667, 0.1667, 0.2612], ["H", 0.8333, 0.5, 0.2612], ["H", 0.0, 0.8333, 0.2612], ["H", 0.0, 0.3333, 0.2612], ["B", 0.2234, 0.4686, 0.9473], ["B", 0.8278, 0.4981, 0.8183], ["N", 0.192, 0.4054, 0.7335], ["N", 0.3619, 0.5087, 0.776], ["N", 0.7065, 0.6445, 0.9364], ["N", 0.5724, 0.2453, 0.7878], ["N", 0.4574, 0.5064, 0.7229], ["B", 0.343, 0.971, 0.9491], ["B", 0.6876, 0.6221, 0.664], ["B", 0.3027, 0.6575, 0.6763], ["N", 0.6658, 0.1928, 0.9154], ["O", 0.7644, 0.925, 0.8702], ["B", 0.4975, 0.5615, 0.7935], ["N", 0.185, 0.3378, 0.9636], ["N", 0.3543, 0.7058, 0.6457], ["B", 0.4556, 0.7348, 0.8653], ["B", 0.7191, 0.9913, 0.948], ["N", 0.9932, 0.462, 0.7313], ["O", 0.7452, 0.1583, 0.7817], ["B", 0.0858, 0.421, 0.7494], ["B", 0.0832, 0.8337, 0.7108], ["B", 0.413, 0.3938, 0.7004], ["N", 0.501, 0.327, 0.8574], ["O", 0.55, 0.8015, 0.8426], ["O", 0.4878, 0.4957, 0.9654], ["B", 0.6916, 0.0788, 0.8072], ["B", 0.5428, 0.3685, 0.8877], ["O", 0.9339, 0.1045, 0.7351], ["N", 0.6019, 0.2723, 0.6462], ["O", 0.8996, 0.606, 0.9197], ["N", 0.4785, 0.4988, 0.8233], ["B", 0.1092, 0.1552, 0.8564], ["B", 0.9702, 0.7601, 0.6628], ["B", 0.9584, 0.2802, 0.8571], ["N", 0.6662, 0.9665, 0.9171], ["N", 0.5068, 0.3368, 0.6906], ["N", 0.0894, 0.42, 0.7816], ["O", 0.5853, 0.0852, 0.8234], ["B", 0.0982, 0.5778, 0.7093], ["N", 0.2279, 0.1359, 0.7643], ["B", 0.3385, 0.4744, 0.7441], ["N", 0.1301, 0.726, 0.7138], ["B", 0.4568, 0.8095, 0.7217], ["N", 0.5095, 0.993, 0.6471], ["N", 0.2159, 0.6964, 0.9172], ["B", 0.2328, 0.4695, 0.7935], ["B", 0.2923, 0.0936, 0.7419], ["N", 0.0683, 0.2553, 0.8708], ["N", 0.8259, 0.6808, 0.6483], ["N", 0.8493, 0.4041, 0.8003], ["O", 0.9633, 0.9972, 0.6422], ["O", 0.8467, 0.2791, 0.8731], ["N", 0.1771, 0.5361, 0.6901], ["B", 0.9671, 0.3685, 0.8026], ["B", 0.1118, 0.2888, 0.9006], ["N", 0.7627, 0.0079, 0.8201], ["O", 0.5039, 0.8285, 0.7825], ["B", 0.5106, 0.1482, 0.8119], ["B", 0.5676, 0.4432, 0.8347], ["O", 0.4671, 0.5806, 0.9187], ["N", 0.024, 0.5789, 0.962], ["N", 0.0975, 0.788, 0.6476], ["B", 0.9277, 0.1048, 0.7041], ["B", 0.3565, 0.5295, 0.8989], ["N", 0.2009, 0.4505, 0.9126], ["N", 0.4464, 0.1866, 0.7361], ["N", 0.423, 0.9557, 0.9243], ["O", 0.6792, 0.4915, 0.8926], ["B", 0.123, 0.1373, 0.7765], ["B", 0.85, 0.4047, 0.7373], ["O", 0.3247, 0.9004, 0.7924], ["B", 0.1172, 0.1987, 0.9505], ["N", 0.3682, 0.119, 0.9599], ["O", 0.1378, 0.8747, 0.8254], ["B", 0.9246, 0.1184, 0.8186], ["B", 0.2412, 0.2807, 0.6584], ["B", 0.9026, 0.013, 0.7576], ["N", 0.8598, 0.9058, 0.9185], ["B", 0.5621, 0.7625, 0.7648], ["O", 0.2515, 0.498, 0.8236], ["N", 0.9581, 0.2693, 0.8251], ["N", 0.369, 0.1014, 0.8257], ["N", 0.7174, 0.3374, 0.7473], ["B", 0.6906, 0.913, 0.8443], ["B", 0.7536, 0.253, 0.9445], ["O", 0.6977, 0.3238, 0.9648], ["N", 0.8418, 0.9644, 0.6895], ["N", 0.6275, 0.6852, 0.7818], ["O", 0.8654, 0.1936, 0.6435], ["B", 0.1626, 0.3795, 0.7001], ["O", 0.701, 0.8711, 0.6429], ["B", 0.762, 0.5783, 0.9149], ["B", 0.7829, 0.7753, 0.783], ["N", 0.5651, 0.4981, 0.6471], ["N", 0.77, 0.1295, 0.962], ["B", 0.5561, 0.1316, 0.6616], ["B", 0.4186, 0.2167, 0.9357], ["N", 0.6851, 0.6856, 0.6929], ["N", 0.3896, 0.5775, 0.8691], ["B", 0.5703, 0.6509, 0.7155], ["B", 0.3481, 0.8183, 0.9078], ["B", 0.9992, 0.2501, 0.6587], ["B", 0.2537, 0.8481, 0.7277], ["O", 0.538, 0.1266, 0.6917], ["B", 0.7617, 0.7969, 0.94], ["N", 0.0069, 0.245, 0.6902], ["B", 0.9332, 0.5154, 0.9356], ["O", 0.7025, 0.4985, 0.8233], ["N", 0.0937, 0.5538, 0.872], ["O", 0.3084, 0.2129, 0.6438], ["N", 0.2386, 0.8388, 0.9636], ["N", 0.7054, 0.8571, 0.9619], ["N", 0.3773, 0.8517, 0.7416], ["N", 0.9071, 0.8149, 0.8044], ["N", 0.0382, 0.0488, 0.9615], ["O", 0.8279, 0.8667, 0.7575], ["N", 0.8891, 0.3705, 0.9269], ["B", 0.8297, 0.8223, 0.6961], ["B", 0.5619, 0.2578, 0.7565], ["B", 0.0353, 0.5989, 0.8528], ["B", 0.8335, 0.9507, 0.657], ["N", 0.9599, 0.8075, 0.6935], ["B", 0.1898, 0.6852, 0.9504], ["B", 0.2749, 0.9569, 0.8143], ["N", 0.1336, 0.3031, 0.6427], ["B", 0.1591, 0.5673, 0.8989], ["N", 0.4172, 0.7906, 0.6906], ["B", 0.9844, 0.0251, 0.9301], ["B", 0.4998, 0.2164, 0.7057], ["B", 0.9776, 0.97, 0.8098], ["B", 0.363, 0.1923, 0.8488], ["B", 0.3675, 0.5123, 0.8389], ["B", 0.5488, 0.5673, 0.94], ["N", 0.0846, 0.1747, 0.9201], ["B", 0.4444, 0.8494, 0.661], ["B", 0.8044, 0.285, 0.9015], ["N", 0.209, 0.9562, 0.7263], ["O", 0.4214, 0.819, 0.8825], ["N", 0.0162, 0.0611, 0.8347], ["B", 0.5785, 0.0397, 0.9155], ["N", 0.4546, 0.2982, 0.9131], ["N", 0.2751, 0.3418, 0.6872], ["N", 0.9582, 0.626, 0.8319], ["B", 0.4023, 0.864, 0.7729], ["B", 0.554, 0.3649, 0.6607], ["N", 0.9781, 0.0784, 0.7864], ["B", 0.7581, 0.9346, 0.8997], ["O", 0.2403, 0.1676, 0.8638], ["B", 0.7287, 0.2857, 0.7825], ["B", 0.9976, 0.7679, 0.8202], ["N", 0.2709, 0.6043, 0.9628], ["N", 0.5537, 0.7631, 0.7332]]}, "definitions": "The barrier for holes is the channel's valence edge less the insulator's, and that for electrons is the insulator's conduction edge less the channel's. By our own rule, the glass's valence edge passes over one filled level for every 20 anions, which in oxides usually puts it 0.2 to 0.7 eV under the highest, and with nitrogen can put it further. Its conduction edge passes over up to as many empty levels that are spread over fewer than ten atoms.", "run_times": ["r²SCAN and HSE06 on the channel's crystal (8 atoms): 8 s on 16 vCPUs (Intel Xeon).", "melt, quench and vibrations of the glass with PET-MAD, 6 runs (150 atoms): 3,141 to 7,347 s each on 4 vCPUs (AMD EPYC).", "r²SCAN relaxation of the glass in the DFT code, 6 runs (150 atoms): 185 to 853 s each on 16 vCPUs (AMD EPYC, Intel Xeon).", "levels of the glass in the DFT code, once with HSE06 and twice with dielectric-dependent PBE0, 6 runs (150 atoms): 237 to 1,122 s each on 16 vCPUs (AMD EPYC, Intel Xeon).", "melt and quench of the insulator on the channel with PET-MAD, 10 runs (320 atoms): 1,036 to 2,466 s each on 16 vCPUs (AMD EPYC).", "r²SCAN relaxation of the stack in the DFT code, 10 runs (416 atoms): 170 to 564 s each on 16 vCPUs (AMD EPYC, Intel Xeon)."]}